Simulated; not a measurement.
{"formula": "Ti4TaPd3", "space_group": "Pmmm", "property": "magnetic ordering temperature, exchange couplings and magnons", "method": {"name": "r²SCAN linear response, with a classical Monte Carlo", "program": "The DFT code and UppASD 6.0.2"}, "notes": ["These values belong to the calculated collinear order, which may well not be the real one, and another order would have others.", "The spins are turned slightly, with all the electrons free to relax, and the energy is mapped on E = −Σ J e·e over pairs of unit vectors, so a positive J favours parallel spins.", "The Curie–Weiss temperature is much rougher than an ordering temperature, and can have the wrong sign where couplings compete.", "A coupling's neighbours are the number of such pairs that an atom of its first site has, on average.", "An element's sites are numbered as they come in the structure.", "The values leave out spin–orbit coupling.", "The remaining notes are on the crystal's structure and ground state.", "r²SCAN can give a metal moments that are too large, or that the real one lacks, and can choose the wrong order."], "caution": "Some of these results are doubtful; see the notes after them.", "structure": {"cell": {"a": 2.993, "b": 3.537, "c": 12.109}, "sites": [["Ti", "2q", 0, 0, 0.1318], ["Ti", "2q", 0, 0, 0.3817], ["Ta", "1f", 0.5, 0.5, 0], ["Pd", "1h", 0.5, 0.5, 0.5], ["Pd", "2t", 0.5, 0.5, 0.2601]], "relaxed_in": "r²SCAN", "starting_structure": "a calculated one from the Alexandria database"}, "values": {"neel_temperature_K": 145, "mean_field_temperature_K": 323, "curie_weiss_temperature_K": 271, "model_keeps_the_order": true, "magnon_bandwidth_meV": 398, "fastest_magnon_speed_km_per_s": 17, "mean_spins_with_what_they_induce_μB": {"Ti2": 0.9}, "chief_couplings": [{"pair": "Ti2–Ti2", "distance_Å": 2.86, "neighbours": 1, "spins": "parallel", "J_meV": 44.2}, {"pair": "Ti2–Ti2", "distance_Å": 2.99, "neighbours": 2, "spins": "parallel", "J_meV": 18.4}, {"pair": "Ti2–Ti2", "distance_Å": 3.54, "neighbours": 2, "spins": "opposed", "J_meV": -6.6}, {"pair": "Ti2–Ti2", "distance_Å": 4.14, "neighbours": 2, "spins": "parallel", "J_meV": -3.0}, {"pair": "Ti2–Ti2", "distance_Å": 4.55, "neighbours": 2, "spins": "opposed", "J_meV": 3.1}, {"pair": "Ti2–Ti2", "distance_Å": 4.63, "neighbours": 4, "spins": "opposed", "J_meV": 1.8}, {"pair": "Ti2–Ti2", "distance_Å": 7.07, "neighbours": 2, "spins": "parallel", "J_meV": 2.8}, {"pair": "Ti2–Ti2", "distance_Å": 11.02, "neighbours": 4, "spins": "opposed", "J_meV": 0.24}, {"pair": "Ti2–Ti2", "distance_Å": 11.02, "neighbours": 2, "spins": "parallel", "J_meV": -0.12}]}, "ground_state": {"method": "r²SCAN", "program": "dft", "energy_above_hull_meV_per_atom": 55, "magnetic_order": "antiferromagnetic"}, "notes_on_the_results": {"notes": ["In this calculation it is a metal.", "All of one atom's couplings add up to: Ti2 +83.6 meV. In such a sum each counts as positive where it favours this order. The model fades them out between 12 and 24 Å, and each sum is of the faded ones, though the chief couplings are given whole. In the model, parallel spins lie 6.8 meV per spin above this order, with the structure held.", "In the model this order is stable against every small turn, so no spiral, canting or other order lies lower.", "Moments this small change their size as they turn, which the model leaves out, so the temperatures may be wrong by a factor of two or more.", "The magnons are from linear spin-wave theory without anisotropy. The long waves' speed in the slowest direction couldn't be settled. The higher magnons would be broadened by the electrons' spin flips. The model holds these small moments at a fixed size, so its magnons may be far off.", "The response is on a k-mesh of 336 points, with a smearing of 0.1 eV.", "A metal's distant couplings converge slowly. In our test on 142 metals of up to 16 atoms, by the force theorem, a k-mesh 1.5 times as fine, with the couplings faded out by 36 Å, changed the mean-field temperature by a median 1%. It changed those stiffnesses and magnon speeds that we would give as values by a median 3%, and one in ten by over 14%, and it reversed the order's stability against small turns in 9 of the metals.", "The remaining notes are on the crystal's structure and ground state.", "The crystal's relaxation began in space group P4/mmm with 8 atoms in the primitive cell, and didn't keep that symmetry.", "The pattern of the opposed spins is in doubt, since the order that was lowest in rougher runs seems to lack a change of structure by which the ground state gained."]}, "run_times": {"this_property": ["r²SCAN single point (16 atoms, 72 k-points, spin-polarised, light settings): 18 s on 4 vCPUs (AMD EPYC).", "r²SCAN single point with exchange couplings (16 atoms, 336 k-points, spin-polarised): 9.9 min on 16 vCPUs (Intel Xeon).", "UppASD, classical Heisenberg Monte Carlo temperature scan with the model's ground state and spin waves (4 spins and 1,752 couplings per cell, supercells of some thousands of spins): 10 min on 2 vCPUs (AMD EPYC).", "Together these used 3.0 vCPU-hours."]}}